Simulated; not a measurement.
{"material": "amorphous Ga₀.₇Al₀.₃O₁.₅ on GaN", "family": "amorphous insulators on GaN and silicon carbide", "design": {"channel": "GaN", "host": "Ga", "guest": "Al", "share": 0.3, "nitrogen": 0}, "what": "one cell of amorphous Ga₀.₇Al₀.₃O₁.₅", "formula": "Al15Ga35O75", "method": "Quenched from the melt with the learned potential PET-MAD, which also gave the vibrations, and relaxed with its cell in r²SCAN (our DFT code). The gap with vibrations is from one snapshot, so its difference from the gap at rest is noisy. A gap is at Γ. It passes over one filled level for every 20 anions, and up to as many empty ones that are spread over fewer than ten atoms. The optical permittivity is from r²SCAN in VASP.", "check_against_measurements": {"summary": "Barriers for holes were compared with 18 photoemission values from three groups, mostly of simple oxides on GaN. A change of insulator within one group's values was 0.63 eV off, against 1.03 eV for predicting no change, but among the metal oxides alone it was hardly better than predicting no change. Barriers for electrons failed the same check (1.6 eV off, no better than no change), and oxynitrides, the interface's own dipole and the other properties are unchecked.", "properties": {"barrier for holes": {"bar": "missed, with an error in a change of 0.63 eV, where 0.5 was allowed and predicting no change gives 1.03", "least_change_taken_as_resolved": "0.65 eV"}}, "failed": {"barrier for electrons": "an error in a change of 1.63 eV, against a bar of 0.50 and 1.60 for predicting no change"}}, "known_limit": "Against 12 measured cases on GaN and SiC, ten of this method's conduction edges were within about 0.8 eV, as often high as low. MgO's was about 3 eV too low, and that of an oxide of Al and Ti 1.5 eV too high. So a change in the barrier for electrons between insulators was no better than predicting none.", "caveats": ["By our own rule, a cell is partly crystallised if its cations' strongest Bragg peak is over half a perfect crystal's. Glassy ones have 0.15 to 0.4 of it, and some lie between.", "The hybrid's gaps of these glasses can miss those of real films by about 2 eV either way. Silica's is 9.9 eV against a measured 8.9 (Afanas'ev and Stesmans, 2000), and MgO's barriers on GaN are 2.3 eV for holes and 0.1 for electrons, against a measured 1.2 and 2.8 (Supardan and colleagues, 2019)."], "quench_ps": 15.0, "partly_crystallised": false, "density_g_cm3": 4.408, "optical_permittivity_zz": 3.151, "gap_ev": {"r2scan": 3.006, "hse06": 4.153, "dielectric_dependent_pbe0": 5.576, "dielectric_dependent_pbe0_with_vibrations": 5.328}, "cations": {"Al": {"anions_around": 4.4, "median_bond_angstrom": 1.796}, "Ga": {"anions_around": 4.429, "median_bond_angstrom": 1.871}}, "largest_force_left_ev_angstrom": 0.041, "structure_from_learned_potential": {"lattice_angstrom": [[11.565, 0.0, 0.0], [0.0, 11.565, 0.0], [0.0, 0.0, 11.565]], "sites_fractional": [["Ga", 0.5358, 0.9672, 0.2774], ["O", 0.9811, 0.9204, 0.3903], ["O", 0.9369, 0.089, 0.8872], ["O", 0.7845, 0.6981, 0.0215], ["Ga", 0.7757, 0.5735, 0.6752], ["Al", 0.034, 0.5482, 0.8283], ["O", 0.6346, 0.4018, 0.1525], ["Ga", 0.8306, 0.3056, 0.3827], ["Ga", 0.6037, 0.3635, 0.5403], ["Ga", 0.3849, 0.9264, 0.8319], ["Ga", 0.2886, 0.0037, 0.1199], ["O", 0.1094, 0.026, 0.0597], ["O", 0.78, 0.2222, 0.7226], ["O", 0.3298, 0.2116, 0.4154], ["O", 0.267, 0.169, 0.1196], ["Ga", 0.0346, 0.8492, 0.7732], ["Ga", 0.9902, 0.477, 0.5493], ["O", 0.9391, 0.3308, 0.5012], ["Al", 0.8761, 0.2195, 0.1122], ["Ga", 0.3771, 0.3814, 0.6798], ["O", 0.6485, 0.0815, 0.8676], ["Ga", 0.7999, 0.5498, 0.9528], ["O", 0.6211, 0.9821, 0.1194], ["O", 0.1424, 0.7512, 0.3222], ["O", 0.9129, 0.6791, 0.3508], ["O", 0.8657, 0.5611, 0.8064], ["O", 0.5357, 0.7395, 0.0637], ["Ga", 0.3155, 0.2, 0.841], ["O", 0.0502, 0.4618, 0.6908], ["O", 0.0154, 0.2769, 0.0969], ["Ga", 0.4899, 0.9739, 0.5812], ["O", 0.3291, 0.7647, 0.8567], ["O", 0.2027, 0.4277, 0.0532], ["Ga", 0.8939, 0.2213, 0.6151], ["O", 0.2744, 0.6634, 0.6374], ["O", 0.572, 0.6347, 0.8037], ["O", 0.177, 0.8791, 0.5381], ["O", 0.7112, 0.2604, 0.482], ["O", 0.8246, 0.2242, 0.2519], ["Al", 0.3124, 0.4663, 0.9319], ["Ga", 0.5505, 0.0576, 0.9968], ["O", 0.8674, 0.1015, 0.5116], ["O", 0.7221, 0.6209, 0.2347], ["Ga", 0.5712, 0.1797, 0.7473], ["Ga", 0.3078, 0.805, 0.5716], ["Ga", 0.413, 0.6612, 0.1317], ["Ga", 0.6752, 0.7523, 0.1499], ["Al", 0.6372, 0.3259, 0.997], ["Al", 0.7856, 0.5986, 0.3862], ["Ga", 0.2692, 0.5773, 0.4937], ["O", 0.012, 0.6009, 0.9786], ["O", 0.2046, 0.5367, 0.8463], ["O", 0.4245, 0.1057, 0.7804], ["O", 0.7397, 0.7309, 0.6755], ["O", 0.5885, 0.3099, 0.8448], ["O", 0.9572, 0.8618, 0.9247], ["Al", 0.2321, 0.6705, 0.7824], ["O", 0.8509, 0.5589, 0.5348], ["O", 0.0243, 0.4, 0.8938], ["Ga", 0.5145, 0.6941, 0.3749], ["Al", 0.1772, 0.7622, 0.173], ["O", 0.7722, 0.9028, 0.4931], ["O", 0.5411, 0.2116, 0.0551], ["O", 0.2746, 0.4815, 0.3525], ["O", 0.3699, 0.9178, 0.6675], ["Al", 0.6959, 0.7873, 0.5393], ["Al", 0.7605, 0.4806, 0.1878], ["O", 0.1024, 0.564, 0.4773], ["Al", 0.3404, 0.0783, 0.3549], ["Ga", 0.1014, 0.3288, 0.7735], ["O", 0.9586, 0.9382, 0.6671], ["O", 0.4423, 0.9846, 0.4302], ["O", 0.4861, 0.5876, 0.2573], ["O", 0.0685, 0.505, 0.2191], ["Ga", 0.0578, 0.6116, 0.3339], ["O", 0.0341, 0.2047, 0.6896], ["Ga", 0.9405, 0.7349, 0.0175], ["O", 0.6505, 0.4703, 0.6608], ["Ga", 0.9269, 0.8198, 0.2781], ["Al", 0.6023, 0.7689, 0.7388], ["O", 0.5002, 0.2866, 0.632], ["Ga", 0.3937, 0.2583, 0.0924], ["Ga", 0.0647, 0.0804, 0.7828], ["O", 0.2865, 0.8482, 0.1256], ["O", 0.0788, 0.6993, 0.7735], ["Ga", 0.7067, 0.0903, 0.4847], ["O", 0.662, 0.4751, 0.9393], ["Al", 0.9106, 0.9541, 0.526], ["Al", 0.5226, 0.4389, 0.249], ["O", 0.2603, 0.6353, 0.1637], ["Al", 0.5755, 0.4685, 0.8071], ["O", 0.8619, 0.4629, 0.0786], ["Ga", 0.3625, 0.359, 0.4092], ["O", 0.8762, 0.0609, 0.1047], ["O", 0.3749, 0.7069, 0.4511], ["O", 0.2536, 0.2966, 0.7255], ["O", 0.3481, 0.4491, 0.545], ["Ga", 0.2339, 0.4791, 0.1995], ["O", 0.7932, 0.8596, 0.2061], ["O", 0.8019, 0.4536, 0.3332], ["Ga", 0.1427, 0.9006, 0.3916], ["O", 0.3937, 0.3746, 0.1997], ["O", 0.1583, 0.185, 0.8827], ["O", 0.5654, 0.8116, 0.2806], ["O", 0.5348, 0.8528, 0.8438], ["Ga", 0.0336, 0.4455, 0.0549], ["O", 0.1526, 0.9536, 0.8021], ["O", 0.216, 0.0064, 0.3062], ["O", 0.3941, 0.0069, 0.9775], ["Al", 0.9739, 0.9925, 0.0035], ["O", 0.4203, 0.4707, 0.7998], ["O", 0.7751, 0.2499, 0.9997], ["Ga", 0.1305, 0.1845, 0.043], ["O", 0.4075, 0.5719, 0.9962], ["O", 0.0225, 0.7905, 0.1457], ["O", 0.5622, 0.8268, 0.5985], ["O", 0.3562, 0.3138, 0.9459], ["Ga", 0.4742, 0.7028, 0.914], ["O", 0.6605, 0.6675, 0.4506], ["Ga", 0.7551, 0.0186, 0.1995], ["Ga", 0.7919, 0.1579, 0.8659], ["O", 0.6681, 0.0494, 0.3336], ["O", 0.6062, 0.076, 0.6101], ["O", 0.4178, 0.0557, 0.2215], ["O", 0.5276, 0.3987, 0.3985]]}, "structure_after_r2scan": {"lattice_angstrom": [[11.517, 0.144, -0.166], [0.144, 11.44, -0.394], [-0.166, -0.394, 11.583]], "sites_fractional": [["Ga", 0.5375, 0.9654, 0.2449], ["O", 0.9791, 0.9239, 0.3945], ["O", 0.9434, 0.0869, 0.8826], ["O", 0.7838, 0.7014, 0.0227], ["Ga", 0.7791, 0.5789, 0.6786], ["Al", 0.0358, 0.5391, 0.8288], ["O", 0.6387, 0.3987, 0.1498], ["Ga", 0.8297, 0.3087, 0.3768], ["Ga", 0.6073, 0.3767, 0.5356], ["Ga", 0.3121, 0.9136, 0.8453], ["Ga", 0.2468, 0.0163, 0.164], ["O", 0.1013, 0.0387, 0.0679], ["O", 0.7831, 0.2266, 0.7199], ["O", 0.3337, 0.2148, 0.4263], ["O", 0.2693, 0.1714, 0.1206], ["Ga", 0.0262, 0.8356, 0.776], ["Ga", 0.9954, 0.4777, 0.5464], ["O", 0.9408, 0.3282, 0.4965], ["Al", 0.8789, 0.2201, 0.1058], ["Ga", 0.377, 0.3655, 0.6722], ["O", 0.6613, 0.0757, 0.8458], ["Ga", 0.7978, 0.5472, 0.9523], ["O", 0.6138, 0.9822, 0.1036], ["O", 0.1499, 0.7508, 0.3249], ["O", 0.9156, 0.6827, 0.354], ["O", 0.867, 0.5572, 0.8108], ["O", 0.5316, 0.7403, 0.0753], ["Ga", 0.3323, 0.1776, 0.8343], ["O", 0.0484, 0.4498, 0.6882], ["O", 0.0162, 0.2793, 0.0908], ["Ga", 0.4756, 0.9953, 0.6246], ["O", 0.3195, 0.7541, 0.8713], ["O", 0.2067, 0.423, 0.0454], ["Ga", 0.8933, 0.2266, 0.609], ["O", 0.2739, 0.6746, 0.6357], ["O", 0.5655, 0.644, 0.8072], ["O", 0.1693, 0.8813, 0.5482], ["O", 0.7162, 0.2681, 0.4767], ["O", 0.825, 0.217, 0.2447], ["Al", 0.3175, 0.4576, 0.9247], ["Ga", 0.5532, 0.0279, 0.9533], ["O", 0.8607, 0.0961, 0.5119], ["O", 0.7256, 0.6282, 0.2376], ["Ga", 0.5954, 0.1912, 0.726], ["Ga", 0.3143, 0.8203, 0.5687], ["Ga", 0.4226, 0.6457, 0.1331], ["Ga", 0.6782, 0.7539, 0.152], ["Al", 0.6351, 0.3229, 0.9916], ["Al", 0.7883, 0.6077, 0.3917], ["Ga", 0.2744, 0.581, 0.4963], ["O", 0.0201, 0.6006, 0.9797], ["O", 0.2063, 0.5274, 0.8403], ["O", 0.447, 0.1221, 0.7351], ["O", 0.7405, 0.7374, 0.6941], ["O", 0.5944, 0.3142, 0.8386], ["O", 0.9552, 0.8559, 0.9242], ["Al", 0.2321, 0.6575, 0.776], ["O", 0.8544, 0.5654, 0.5382], ["O", 0.0283, 0.3919, 0.8881], ["Ga", 0.5166, 0.7027, 0.3775], ["Al", 0.1771, 0.7615, 0.175], ["O", 0.7817, 0.8812, 0.4961], ["O", 0.5476, 0.1984, 0.037], ["O", 0.2823, 0.4857, 0.3489], ["O", 0.3653, 0.9064, 0.6986], ["Al", 0.6915, 0.7942, 0.5599], ["Al", 0.7621, 0.485, 0.1849], ["O", 0.1043, 0.5609, 0.4764], ["Al", 0.3373, 0.0692, 0.3883], ["Ga", 0.1099, 0.3172, 0.7669], ["O", 0.9661, 0.942, 0.6748], ["O", 0.3946, 0.9691, 0.4846], ["O", 0.4947, 0.5848, 0.2601], ["O", 0.0769, 0.5088, 0.2135], ["Ga", 0.0621, 0.6144, 0.3364], ["O", 0.0341, 0.1927, 0.6813], ["Ga", 0.94, 0.7347, 0.0197], ["O", 0.6551, 0.4775, 0.6639], ["Ga", 0.9186, 0.8212, 0.2818], ["Al", 0.6044, 0.7831, 0.762], ["O", 0.5129, 0.2944, 0.6181], ["Ga", 0.4012, 0.2454, 0.0812], ["Ga", 0.061, 0.0686, 0.7715], ["O", 0.2647, 0.8627, 0.1228], ["O", 0.0757, 0.6861, 0.7693], ["Ga", 0.7013, 0.0977, 0.4732], ["O", 0.6564, 0.4822, 0.9453], ["Al", 0.9092, 0.9508, 0.5307], ["Al", 0.5267, 0.433, 0.2482], ["O", 0.2688, 0.637, 0.1621], ["Al", 0.5744, 0.4736, 0.8071], ["O", 0.8652, 0.4697, 0.078], ["Ga", 0.3651, 0.36, 0.4067], ["O", 0.8656, 0.0603, 0.0885], ["O", 0.3807, 0.7079, 0.4564], ["O", 0.2606, 0.2796, 0.7212], ["O", 0.341, 0.4463, 0.5481], ["Ga", 0.2419, 0.4792, 0.1941], ["O", 0.789, 0.8697, 0.2056], ["O", 0.8039, 0.4576, 0.3302], ["Ga", 0.1387, 0.9017, 0.4017], ["O", 0.3991, 0.3703, 0.1913], ["O", 0.1658, 0.1725, 0.8713], ["O", 0.5663, 0.8173, 0.2873], ["O", 0.5462, 0.8644, 0.8811], ["Ga", 0.0364, 0.4458, 0.0512], ["O", 0.1494, 0.9378, 0.816], ["O", 0.2012, 0.0174, 0.3249], ["O", 0.3802, 0.0392, 0.93], ["Al", 0.973, 0.9944, 0.9986], ["O", 0.4196, 0.4656, 0.7939], ["O", 0.7791, 0.2552, 0.9933], ["Ga", 0.1376, 0.1916, 0.0293], ["O", 0.414, 0.5649, 0.9919], ["O", 0.0191, 0.792, 0.1528], ["O", 0.5661, 0.8473, 0.6286], ["O", 0.3621, 0.3046, 0.9386], ["Ga", 0.4727, 0.7093, 0.9235], ["O", 0.6582, 0.6719, 0.4601], ["Ga", 0.7506, 0.0315, 0.1887], ["Ga", 0.798, 0.1573, 0.8586], ["O", 0.6601, 0.0552, 0.3221], ["O", 0.613, 0.077, 0.5945], ["O", 0.4029, 0.043, 0.2504], ["O", 0.5286, 0.4005, 0.3953]]}, "run_times": ["r²SCAN and HSE06 on the channel's crystal in our DFT code (4 atoms): 11 s on 16 vCPUs (Intel Xeon).", "melt, quench and vibrations of the glass with PET-MAD, 6 runs (125 atoms): 1,262 to 3,240 s each on 4 vCPUs (AMD EPYC, Intel Xeon).", "r²SCAN relaxation of the glass in our DFT code, 6 runs (125 atoms): 113 to 561 s each on 16 vCPUs (AMD EPYC, Intel Xeon).", "levels of the glass in our DFT code, once with HSE06 and twice with dielectric-dependent PBE0, 6 runs (125 atoms): 274 to 1,217 s each on 16 vCPUs (AMD EPYC, Intel Xeon).", "melt and quench of the insulator on the channel with PET-MAD, 10 runs (302 atoms): 738 to 2,242 s each on 16 vCPUs (AMD EPYC, Intel Xeon).", "r²SCAN relaxation of the stack in our DFT code, 10 runs (392 atoms): 345 to 750 s each on 16 vCPUs (AMD EPYC, Intel Xeon)."]}